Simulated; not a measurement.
{"formula": "Y2NiPt4Ga3", "space_group": "P-4m2", "property": "optical response and colour of a metal", "method": {"name": "r²SCAN", "program": "dft", "known_error": "In our tests on 21 metals, its reflectance near 633 nm missed the measured one by 4 percentage points in the median, but by 19 to 28 in copper, TiN and AuAl₂, and in an earlier test by 38 in VN."}, "notes": ["The spectrum is that of independent particles, without local fields or spin–orbit coupling. The free electrons' damping isn't calculated, but taken as 0.1 eV. The transitions between bands are smeared by 0.1 eV, and their lifetimes, which would smooth peaks and dips, are left out.", "A reflectance is a flat surface's at normal incidence, and the colour is that of its mirror reflection in daylight. They and ε are means over polarisations. The film is free-standing and has that mean ε, and the sunlight is AM1.5G. The sphere is far smaller than the wavelength, and a value for a range is a mean over photon energy.", "The lowest plasmon is taken as the first energy at which ε₁ rises through zero with an ε₂ under 2, or under 5 if that zero is sharp. The strongest peak of energy loss can lie far higher. Over 8 eV ε₁ often grazes zero, so the plasmon can be many eV wide, and another zero could have counted. Its energy hasn't been tested against measurement."], "values": {"unscreened_plasma_energy_of_free_electrons_eV": 3.88, "least_unscreened_plasma_energy_over_polarisations_eV": 3.12, "polarisation_of_plasmon_and_onset": "across c", "lowest_plasmon_eV": 14.48, "interband_onset_eV": null, "reflectance_percent": {"450 nm": 49, "550 nm": 57, "633 nm": 60, "650 nm": 60}, "permittivity_at_633_nm": {"ε1": -6.6, "ε2": 18}, "interband_ε2": {"0.5 eV": 77, "0.75 eV": 50, "1 eV": 39, "1.25 eV": 31, "1.5 eV": 24, "2 eV": 17, "3 eV": 7.9, "5 eV": 7.7}, "plasmonic_quality_−ε1/ε2_at_633_nm": 0.37, "colour_CIELAB": {"L*": 80, "a*": -1, "b*": 8, "C*": 8}, "sunlight_absorbed_by_an_opaque_piece_percent": 39, "daylight_through_a_10_nm_film_percent": 29, "width_of_hyperbolic_range_eV": 0.0, "absorption_of_a_small_sphere_in_water_um2_per_um3": {"400 to 700 nm": 23, "700 to 1350 nm": 5.1}, "mean_interband_ε2_from_800_to_2500_nm": 41}, "structure": {"cell": {"a": 4.039, "c": 10.909}, "sites": [["Y", "2g", 0, 0.5, 0.2424], ["Ni", "1a", 0, 0, 0], ["Pt", "1c", 0.5, 0.5, 0.5], ["Pt", "1d", 0, 0, 0.5], ["Pt", "2g", 0, 0.5, 0.8599], ["Ga", "1b", 0.5, 0.5, 0], ["Ga", "2g", 0, 0.5, 0.6359]], "relaxed_in": "r²SCAN", "starting_structure": "a calculated one from the Alexandria database"}, "ground_state": {"method": "r²SCAN", "program": "dft", "energy_above_hull_meV_per_atom": 59, "magnetic_order": "none"}, "notes_on_the_results": {"notes": ["The free electrons' plasma energy is 3.88 eV (4.2 across c and 3.1 along c). The plasmon is given for light polarised across c, where the crystal conducts best. That polarisation's ε₁ first rises through zero at 3.12 eV, but with an ε₂ of 8.5 that is too damped to count as a plasmon. The lowest zero that is sharp, or has little loss, is the plasmon at 14.48 eV.", "Up to 8 eV, the mean ε₂ of the transitions between bands has a local peak of 11 at 4.2 eV. For light polarised across c, the ε₂ of the transitions between bands is already over 1 at 0.3 eV, the lowest energy that is looked at, so no onset is given. A clear window, in which it stays under 1 just above the plasmon, is looked for only where the plasmon lies under 5 eV.", "At 633 nm, depending on the polarisation, it reflects 58% across c and 64% along c, a contrast of 5 points by the unrounded values.", "Between 0.5 and 5 eV, a small sphere of it in water absorbs with its most prominent peak at 3.00 eV, where its cross-section for each volume is 38 μm² per μm³ and ε is −1.8 + 6.5i for the polarisation that absorbs most. By 5 eV that cross-section has risen further, to 61. The sphere's plasmon needs ε₁ near −3.5 and a small ε₂.", "From 7.53 eV to 7.68 eV, ε₁ is negative for one polarisation and positive for another, and that is the widest of several such stretches. But to count as hyperbolic it has to be larger in size than ε₂ in both, and no such range is 0.05 eV wide. Within that stretch it comes nearest at 7.64 eV, where ε is 0.06 + 4.5i across c and −0.78 + 3.7i along c."]}, "run_times": {"this_property": ["r²SCAN single point with independent-particle optics (10 atoms, 324 k-points, 162-point k-mesh for the optics, 168 bands, k·p interpolation between the k-points): 91 s on 4 vCPUs (AMD EPYC)."]}}